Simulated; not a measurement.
{"formula": "CaSe", "space_group": "Fm-3m", "property": "the electronic and static permittivities, Born charges and optical vibrations at Γ", "method": {"name": "the dielectric response, starting from the crystal as relaxed in B3LYP", "program": "our DFT code", "run_in": "B3LYP", "by_quantity": ["birefringence: B3LYP, of the electrons alone, at long wavelengths; in size", "refractive index: B3LYP, of the electrons alone, at long wavelengths"], "in_general": "Perturbation theory gives the electronic permittivity and, except in most magnets, the Born charges. Where it can't take the ground state's functional, another stands in. Harmonic vibrations give the ions' part. Against measurements, r²SCAN's electronic permittivity was typically 5% off (HSE06's 2%), at worst 31% high or 66% low, and the top frequency 3%. Across 120 crystals, r²SCAN's static permittivity was typically 4% off below 20, and 21% above. Our DFT code gives the electrons' response and force constants. A repeat uses VASP. Our own scripts take slopes where runs give only forces or Berry phases, impose symmetry and sum rules, find the modes, and apply Gonze and Lee's formulas."}, "caution": "Some of these results are doubtful; see the notes after them.", "values": {"electronic_permittivity": 4.85, "static_permittivity": 12.0, "refractive_index": 2.202, "birefringence": 0, "lowest_optical_vibration_at_Γ_in_cm⁻¹": 164, "highest_vibration_at_Γ_without_the_longitudinal_shift_in_cm⁻¹": 164, "highest_vibration_at_Γ_with_the_longitudinal_shift_in_cm⁻¹": 257}, "structure": {"cell": {"a": 6.008}, "sites": [["Ca", "4a", 0, 0, 0], ["Se", "4b", 0.5, 0.5, 0.5]], "relaxed_in": "B3LYP", "starting_structure": "a measured one from the Crystallography Open Database"}, "notes_on_the_results": {"notes": ["Our DFT code calculated the response to a field and the vibrations at Γ by perturbation theory in B3LYP, for the relaxed crystal. The field's k-mesh was a little too coarse. So the response is corrected by two thirds of the change that r²SCAN shows from that mesh to a converged one, since HSE06's electronic permittivity changed by about that share in our tests. Uncorrected, its mean is 4.83.", "Electronic permittivity ε∞, with the ions held: 4.85. Well below the gap and above the vibrations, the mean gives a refractive index of 2.202.", "Born charges in e, as means over directions: Ca +2.36, Se −2.36.", "Static permittivity, with the ions free and the cell held: 12.0. The ions' part comes from the vibration at 164 cm⁻¹, whose kinetic energy is 66% Ca and 34% Se.", "Optical vibrations at Γ, without the longitudinal shift, in cm⁻¹: 164* (×3). Those marked * are infrared-active. With the field that a long polar wave brings, the highest frequency in any direction is 257 cm⁻¹."], "on_the_method": {"caveats": ["Our DFT code calculated the response to a field and the vibrations at Γ by perturbation theory in B3LYP, for the relaxed crystal. The field's k-mesh was a little too coarse. So the response is corrected by two thirds of the change that r²SCAN shows from that mesh to a converged one, since HSE06's electronic permittivity changed by about that share in our tests."]}}, "run_times": {"this_calculation": ["Our DFT code, B3LYP DFPT Γ-point phonons with their ground state (2 atoms, 6×6×6 k-mesh): 43 s on 16 vCPUs (Intel Xeon).", "Our DFT code, B3LYP single point (2 atoms, 4×4×4 k-mesh): 3 s on 16 vCPUs (Intel Xeon).", "Our DFT code, B3LYP DFPT permittivity and Born charges with their ground state, 2 runs (2 atoms): 6 s (4×4×4 k-mesh) and 11 s (6×6×6 k-mesh) on 16 vCPUs (Intel Xeon).", "Our DFT code, r²SCAN DFPT permittivity and Born charges with their ground state, 2 runs (2 atoms, 6×6×6 k-mesh): 5 s and 18 s (6×6×6 k-mesh for the field's response in a reduced basis) on 4 vCPUs (Intel Xeon).", "Together these used 18 vCPU-minutes."]}}